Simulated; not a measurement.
{"formula": "SrRuOsO6", "space_group": "P312", "property": "magnetic ground state among collinear orders", "method": {"name": "r²SCAN", "program": "dft", "known_error": "On insulators without a U in our tests, it told rightly whether a magnet has a net moment or is an antiferromagnet in 124 of 135, missed measured ordered moments by 0.4 μB on average, and gave an order to 9 of 22 that really have none. Its competing phases and elements may have used any of our builds. Put on one zero, their energies agreed within 0.13 meV per atom in nine of ten, but about one magnetic run in fifty ended in another state."}, "notes": ["The moments are spins alone, and a site's is that within a sphere whose radius is about 0.4 of its atom's shortest bond. That holds only a third to three quarters of a 4d or 5d ion's spin.", "The values with spin–orbit coupling rest on a further run, with no atom moved and the spins started along c. All the others leave it out.", "The magnetic orders were compared without spin–orbit coupling, which is strong on Ru and Os, and can change which is lowest."], "caution": "Some of these results are doubtful; see the notes after them.", "values": {"magnetic_order": "ferrimagnetic", "kind_of_order_is_decided_in_this_method": true, "net_moment_μB_per_formula_unit": 0.0, "site_moments_μB": {"Ru": 1.31, "Os": -1.12}, "with_spin_orbit": {"sizes_of_spin_moments_μB": {"Ru": 1.29, "Os": 1.06}, "net_spin_moment_μB_per_formula_unit": 0.08}, "without_it_on_the_same_k_points": {"sizes_of_spin_moments_μB": {"Ru": 1.31, "Os": 1.12}, "net_spin_moment_μB_per_formula_unit": 0.0}, "list_of_orders": [{"order": "spins opposed in all of the Os–Ru pairs at 3.03 Å and all of the Ru–Ru pairs at 5.23 Å", "energy_meV_per_magnetic_atom": -0.2}, {"order": "the ground state's order (spins opposed in all of the Os–Ru pairs at 3.03 Å and none of the Ru–Ru pairs at 5.23 Å)", "energy_meV_per_magnetic_atom": 0}, {"order": "spins opposed in 2/3 of the Os–Ru pairs at 3.03 Å and all of the Ru–Ru pairs at 5.23 Å", "energy_meV_per_magnetic_atom": 103}]}, "structure": {"cell": {"a": 5.25, "c": 5.231}, "sites": [["Sr", "1a", 0, 0, 0], ["Ru", "1d", "1/3", "2/3", 0.5], ["Os", "1f", "2/3", "1/3", 0.5], ["O", "6l", 0.3797, 0.0025, 0.3002]], "relaxed_in": "r²SCAN", "starting_structure": "a calculated one from the Alexandria database"}, "ground_state": {"method": "r²SCAN", "program": "dft", "energy_above_hull_meV_per_atom": 0}, "notes_on_the_results": {"notes": ["By their coarse meshes of k-points, the list's energies can be several meV off.", "Spins are opposed in all of the Os–Ru pairs at 3.03 Å.", "No state is clearly lower than this one, of those found from nine collinear starts. The list's distances and energies, per Ru or Os atom, are from rougher runs with fewer k-points, on the structure relaxed from parallel spins. With the two compared states relaxed and with the full k-points, the lowest of them lies 0.2 meV per Ru or Os atom below this state, which is too little to count. Some spins of a parallel start turned over by themselves, so there is no relaxed parallel state to compare with. The list leaves out further states, from +104 up.", "Without a U, the gap in r²SCAN of a compound with moments on an open d shell can be several times too narrow."]}}